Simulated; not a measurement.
{"formula": "Ag2MgBr4", "space_group": "I-42m", "property": "orbital make-up of the electronic states", "method": {"name": "r²SCAN+rVV10, with Löwdin's projections of the states", "program": "our DFT code", "known_error": "In our tests on 61 crystals, our DFT code and VASP agreed within 0.05 eV on a centre and 1 point on a share nine times in ten, but another choice of orbitals often changes a share by 10 to 60% of itself, and typically moves a centre by 0.1 eV, or by 0.3 for an early metal's d and 0.7 for a metal's p."}, "notes": ["Our DFT code projects the states on free atoms' orbitals, made orthogonal by Löwdin's method, and our own script averages over energy, so counts and shares are approximate.", "A shell's centre is the mean energy of the middle 80% of its filled states, over all its element's atoms, and its marks are the means around their 10% and 90% points. Its count includes its share of the bonds, so a formally empty shell has one too.", "Energies are from the valence-band top, and states are counted down to −12 eV, or −17 for Br 4p. A shell may have gaps between its marks, so its centre is a mean and needn't be a level. Weight in a distant band can pull a mark far out, and the centre too.", "The shares of the highest filled and the lowest empty state are means over any states that are degenerate with them. Those within 0.3 eV can differ, since a flatter band nearby can outweigh that state.", "These states are calculated without spin–orbit coupling, which would split Br 4p.", "The remaining notes are on the crystal's structure and ground state.", "r²SCAN+rVV10 puts Cu's and Ag's filled d levels too high, so such a compound's gap is typically 1 to 2 eV too narrow, and can close."], "caution": "Some of these results are doubtful; see the notes after them.", "values": {"filled_shells": {"Ag 4d": {"electrons_per_atom": 9.9, "centre_eV": -2.02, "lower_mark_eV": -3.4, "upper_mark_eV": -0.6}, "Br 4p": {"electrons_per_atom": 5.6, "centre_eV": -2.4, "lower_mark_eV": -3.8, "upper_mark_eV": -0.5}}, "shares_within_0.3_eV_of_the_valence_band_top_percent": {"Br 4p": 57, "Ag 4d": 41, "the rest": 1}, "shares_within_0.3_eV_of_the_conduction_band_bottom_percent": {"Br 4p": 10, "the rest": 90}, "shares_of_the_highest_filled_state_percent": {"Br 4p": 60, "Ag 4d": 39, "the rest": 1}, "shares_of_the_lowest_empty_state_percent": {"Br 4p": 7, "the rest": 93}}, "structure": {"cell": {"a": 5.948, "c": 11.828}, "sites": [["Ag", "4d", 0, 0.5, 0.25], ["Mg", "2a", 0, 0, 0], ["Br", "8i", 0.2553, 0.2553, 0.1093]], "relaxed_in": "r²SCAN+rVV10", "starting_structure": "a calculated one, made by putting other elements into a structure from the Materials Project or the Crystallography Open Database and relaxing it with the learned potential PET-OMat"}, "ground_state": {"method": "r²SCAN+rVV10", "program": "our DFT code", "energy_above_hull_meV_per_atom": 87, "magnetic_order": "none"}, "notes_on_the_results": {"notes": ["The rest of the states lies in shells that aren't named, such as most elements' outer s, or in no orbital, as between the atoms. At the conduction-band bottom it is so large that the named shells are a poor description. Most metals' empty p shells aren't projected on, so their neighbours' counts and shares take in part of that weight."]}, "run_times": {"this_property": ["Our DFT code, r²SCAN+rVV10 single point with density of states (7 atoms, 5×5×5 k-mesh, 11×11×11 k-mesh for the density of states): 26 s on 16 vCPUs (Intel Xeon)."]}}